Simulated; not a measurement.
{"material": "Im-3m Li(100) on Pm-3m FeNi₃(100)", "family": "joints between two conductors", "design": {"substrate": "FeNi3", "film": "Li", "fit": 1}, "method": "One abrupt interface between two stoichiometric slabs in vacuum, at 0 K, with the film strained to the substrate. Indices are on the axes of each space group's standard setting. Each crystal was relaxed beforehand in r²SCAN+rVV10 in VASP. The learned potential PET-MAD ranked its faces and endings, and with D3 chose the arrangement, and but for magnetic metals and some other magnets set the film's thinning and inner displacements and each slab's far face, which DFT holds as they are. r²SCAN+rVV10 in our DFT code (PAW, 480 eV, dipole correction) relaxed up to 6 Å on each side of the interface, and the same atoms of each slab alone, for up to three pairs of endings. The values are those of the pair with the highest work of separation less the cost of its two cuts, which is the potential's less what the bare slabs gain in DFT.", "check_against_measurements": {"summary": "The works were compared with published values for 30 pairs. The 6 pairs of solid elements, whose values rest on estimated surface energies, were 0.27 J/m² off (root mean square), but the 24 of a metal on a carbide, nitride or boride, mostly measured as liquid drops and then raised by 28% (the median by which the solid metals' calculated surface energies exceed their liquids' measured surface tensions), were 1.3 J/m² too high on average, and their differences hardly beat predicting none (1.15 against 1.26 J/m²). The work functions of 41 faces, nearly all of elements, were 0.31 eV off, and 0.11 eV too low on average. Works between other compounds, and the distance, are unchecked. About a fifth of the library was added after this comparison: most of its magnets, ordered alloys and semimetals, every crystal of over 24 atoms, and those with Pr, Nd or a noble gas.", "properties": {"work of separation": {"bar": "missed, with an error in a change of 1.18 J/m², against a bar of 0.45 and 1.44 for predicting no change", "least_change_taken_as_resolved": "1.45 J/m²"}, "contact potential": {"bar": "missed, with an error in a change of 0.41 eV, against a bar of 0.30 and 0.82 for predicting no change", "least_change_taken_as_resolved": "0.45 eV"}}}, "warnings": ["Nothing tests how far the two crystals would react in time, or whether this interface could be grown. Other faces, endings or oxygen contents can give very different values."], "caution": "Some of these results are doubtful; see the notes after them.", "substrate": {"formula": "FeNi3", "space_group": "Pm-3m", "lattice_lengths_A": [3.505, 3.505, 3.505], "face": "(100)", "cells_in_the_ending": 1, "outer_planes_before_relaxing": "Ni₂, FeNi at 1.8 Å", "on_the_relaxed_bare_face": "each element's outermost atom lies at a depth of 0.0 Å for Ni and 1.7 Å for Fe", "bare_work_function_eV": 4.8}, "film": {"formula": "Li", "space_group": "Im-3m", "lattice_lengths_A": [3.474, 3.474, 3.474], "face": "(100)", "cells_in_the_ending": 1, "outer_planes_before_relaxing": "Li, Li at 1.7 Å", "note": "The lattice lengths are the unstrained crystal's, and the bare levels the strained film's.", "bare_work_function_eV": 3.05}, "fit": "1 cell of Li(100) on 1 of FeNi₃(100), with [010] along [010], in 12.3 Å² and 23 atoms; the film is strained by +0.9% and +0.9% in the plane and −1.3% along its normal", "values": {"work_of_separation_J_per_m2": 2.5, "shortest_distance_across_A": 2.48, "contact_potential_eV": -1.75}, "standard_errors": {}, "definitions": {"work_of_separation_J_per_m2": "The energy to part the interface into two relaxed slabs, with the film still strained.", "shortest_distance_across_A": "The shortest distance between an atom of the substrate and one of the film.", "contact_potential_eV": "The film's work function less the substrate's, on the bare faces that join."}, "search": ["the learned potential PET-MAD, with D3's dispersion, relaxed 32 placings of 2 pairs of endings, and has a work of separation of 2.86 J/m² for this one", "FeNi₃ ends, before relaxing and in one cell of its face, in Ni₂, FeNi at 1.8 Å", "the potential has no spin, and was given Cr in place of Fe", "in the search, ferromagnetic FeNi₃ kept its bulk's structure throughout"], "other_endings": ["in the same DFT with FeNi₃ ending in FeNi, Ni₂ at 1.8 Å, which ranks 0.33 J/m² behind: contact potential −1.81 eV and work of separation 2.19 J/m², with a bare work function of 4.85 eV for FeNi₃ and Li–Fe nearest across (its joined cell's furthest atom, of Li, moved 2.22 Å; less sure, for a rearranged joined cell)"], "bonding": "shortest distance across 2.48 Å (Li–Ni, the film's atom first); contacts within 1.17 times their covalent radii and 0.7 Å of both atoms' shortest: Li–Ni 65.1 per nm² at 2.48–2.63 Å", "structure": {"cell_A": [[3.505, 0.0, 0.0], [0.0, 3.505, 0.0], [0.0, 0.0, 38.4]], "symbols": "Fe Ni Ni Ni Fe Ni Ni Ni Fe Ni Ni Ni Fe Ni Ni Ni Li Li Li Li Li Li Li", "substrate_atoms": 16, "positions_from_the_learned_potential_A": [[0.0, 0.0, 7.64], [1.75, 1.75, 7.64], [0.0, 1.75, 9.39], [1.75, 0.0, 9.39], [0.0, 0.0, 11.14], [1.75, 1.75, 11.14], [0.0, 1.75, 12.89], [1.75, 0.0, 12.89], [0.0, 0.0, 14.65], [1.75, 1.75, 14.65], [0.0, 1.75, 16.4], [1.75, 0.0, 16.4], [0.0, 0.0, 18.15], [1.75, 1.75, 18.15], [0.0, 1.75, 19.9], [1.75, 0.0, 19.9], [0.69, 1.75, 30.76], [2.44, 3.5, 28.94], [0.68, 1.74, 27.29], [2.44, 3.49, 25.63], [0.7, 1.75, 24.16], [3.47, 0.0, 21.85], [1.77, 1.75, 21.64]], "relaxed_positions_A": [[0.0, 0.0, 7.64], [1.75, 1.75, 7.64], [0.0, 1.75, 9.39], [1.75, 0.0, 9.39], [0.0, 0.0, 11.14], [1.75, 1.75, 11.14], [0.0, 1.75, 12.89], [1.75, 0.0, 12.89], [0.0, 0.0, 14.65], [1.75, 1.75, 14.65], [0.0, 1.75, 16.39], [1.75, 0.0, 16.4], [0.0, 0.0, 18.18], [1.76, 1.75, 18.14], [0.01, 1.75, 19.85], [1.75, 0.0, 19.84], [0.68, 1.76, 30.83], [2.43, 3.51, 29.01], [0.67, 1.75, 27.36], [2.43, 3.49, 25.7], [0.66, 1.74, 24.16], [3.48, 0.0, 21.78], [1.79, 1.75, 21.63]], "largest_force_eV_per_A": 0.071}, "notes_on_the_results": {"warnings": ["The joined cell has rearranged, moving an atom of Li in Li by 1.6 Å, and another search could end elsewhere."]}, "run_times": ["structure search with the learned potential PET-MAD and D3 (23 atoms): 111 s on 16 vCPUs (AMD EPYC).", "r²SCAN+rVV10 relaxation of a slab in our DFT code, 4 runs (16 to 23 atoms): 61 to 187 s each on 16 vCPUs (AMD EPYC, Intel Xeon).", "r²SCAN+rVV10 single point of a slab in our DFT code, 5 runs (7 to 23 atoms): 8 to 157 s each on 16 vCPUs (AMD EPYC, Intel Xeon).", "r²SCAN+rVV10 relaxation of a slab in our DFT code (7 atoms): 44 s on 16 vCPUs (AMD EPYC)."]}